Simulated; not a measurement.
{"formula": "Hg2Cd2ZnTe5", "space_group": "I-4m2", "property": "vacancy", "of": {"defect": "Hg vacancy", "charge": 0}, "method": {"name": "r²SCAN+rVV10 supercell, relaxed in a fixed cell", "program": "dft", "known_error": "In 25 pure metals the vacancy's energy was 0.3 eV from the measured one on average and up to 1.1 eV off, and five vacancies other than O's in compounds with a gap were 0.2 to 1.1 eV too low; no alloy or metallic compound was checked, and of magnetic compounds only two oxides, whose O vacancies were 0.3 and 0.9 eV too high."}, "notes": ["It is in a supercell of 60 atoms that repeats every 10.1 Å.", "In the compound the chemical potential of Hg is at most its element's, and wherever it is lower, the vacancy costs less by as much.", "This functional tends to spread holes that may really be localised, with a distortion and a deep level, and no starting structure was made to localise a single one.", "Only the neutral defect was calculated, though in a crystal with a gap a charged one may cost less.", "The values leave out spin–orbit coupling.", "The remaining notes are on the crystal's structure and ground state.", "The ground state's two gaps alone don't show whether spin–orbit coupling has inverted the bands.", "With spin–orbit coupling a gap in r²SCAN+rVV10 is usually too narrow, unless the bands are inverted, so it needn't be nearer the real one than the gap without."], "caution": "Some of these results are doubtful; see the notes after them.", "values": {"formation_energy_with_its_atom_put_in_its_element_eV": 1.25, "the_same_with_no_atom_moved_eV": 2.0, "element_as": "solid Hg (space group R-3m)", "change_of_net_moment_muB": 0.0}, "structure": {"cell": {"a": 4.536, "c": 32.356}, "sites": [["Hg", "4e", 0, 0, 0.1985], ["Cd", "4e", 0, 0, 0.4046], ["Zn", "2a", 0, 0, 0], ["Te", "2c", 0, 0.5, 0.25], ["Te", "4f", 0, 0.5, 0.0438], ["Te", "4f", 0, 0.5, 0.6467]], "relaxed_in": "r²SCAN+rVV10", "starting_structure": "a calculated one, made by putting other elements into a structure from the Materials Project or the Crystallography Open Database and relaxing it with the learned potential PET-OMat"}, "ground_state": {"method": "r²SCAN+rVV10", "program": "dft", "energy_above_hull_meV_per_atom": 11, "magnetic_order": "none"}, "notes_on_the_results": {"notes": ["Relaxing moves the nearest atoms: 4 Te by 0.37 Å inwards on average.", "The crystal's gap in r²SCAN+rVV10 is 0.46 eV, and the vacancy leaves 2.0 holes in the valence band or near it. Electrons or holes crowd the band of so small a cell, and an estimate of that, 0.27 eV, has been taken off the energy. Even so, the vacancy's energy can lie 0.5 eV from a lone one's.", "A learned potential (PET-OMat) gave DFT its first guess, and found no other low minimum by pushing the atoms around this vacancy. From the undistorted crystal, DFT reached the same energy. Three further starting structures for DFT had a new bond between two of the vacancy's anions. Those gave no clearly lower form. Also relaxed: the same site from a starting structure with bonded anions, 0.31 eV higher (its largest move is Te's 0.87 Å and its shortest new contact is Te–Te at 2.82 Å); the same site from a starting structure with bonded anions, 0.50 eV higher (its largest move is Te's 0.99 Å and its shortest new contact is Te–Te at 2.82 Å). A hybrid might put the form with bonded anions lowest, since a functional without exact exchange favours holes that are spread out. HSE with 34.5% exact exchange and spin–orbit coupling puts the Te–Te pair of CdTe's Cd vacancy 0.52 eV under the tetrahedral form (Kavanagh et al., arXiv:2103.00984).", "The remaining notes are on the crystal's structure and ground state.", "In r²SCAN+rVV10, a gap as narrow as this crystal's is often half the real one, or less."]}, "run_times": {"this_property": ["The learned potential PET-OMat, relaxations of a supercell with a vacancy (59 atoms, 1 defect position): 24 s on 16 vCPUs (AMD EPYC).", "r²SCAN+rVV10 relaxation in a fixed cell, 6 runs (6 k-points): from 62 s (60 atoms, 5 steps) to 1.8 min (59 atoms, 9 steps) on 16 vCPUs (AMD EPYC), summing to 8.9 min.", "r²SCAN+rVV10 single point, 13 runs (59 atoms): from 29 s (6 k-points) to 2.5 min (24 k-points) on 16 vCPUs (AMD EPYC), summing to 19 min.", "r²SCAN+rVV10 single point (10 atoms, 144 k-points): 3 s on one H100 GPU.", "r²SCAN+rVV10 single point (10 atoms, 36 k-points): 31 s on 4 vCPUs (AMD EPYC 7R43).", "Together these used 7.5 vCPU-hours and 3 s of an H100.", "Its runs, timed or not, include those on the perfect crystal, but not any shared ones behind its element's energy."]}}